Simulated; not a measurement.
{"defect": "a vacancy of O", "place": "8.7 Å from the electrode's outer plane at interface 1, in the monoclinic HfO₂", "stack": "monoclinic HfO₂(010) between Mo(110) electrodes", "series": ["A vacancy of O (3-fold in the interior), in a stack of monoclinic HfO₂(010) between Mo(110) electrodes, by its depth"], "model": "The clean cell has 243 atoms and an area of 107 Å², with sides of 10.6 and 10.2 Å. It repeats the electrode and the oxide with no vacuum, so it's a shorted capacitor with two interfaces, whose outer planes of metal are 21.0 Å apart. The electrode is 5 atomic planes of bcc Mo(110). It's strained by +2.5% and −1.0% in the plane, to fit the oxide, which has r²SCAN's lattice. The oxide has its exact formula, with no further oxygen for the electrode. From interface 1 to 2, its planes of 8 cations have 8, 16, 16, 16, 16, 16, 16 and 8 O atoms before, between and after them. The learned potential PET-MAD annealed its faces from 2200 K, with springs that kept the electrode whole and the layers from mixing. r²SCAN took the lowest of 3 such stacks, tried 14 local disturbances on it (none of the last round lowered it by over 0.06 eV), and relaxed its atoms and period. It is one model, and a real interface has many structures.", "method": "Plane-wave PAW DFT, with waves that fade out about a cutoff of 510 eV and end at 561, a shifted 2×2×1 k-mesh and 0.2 eV of Gaussian smearing, extrapolated to none. The meta-GGA r²SCAN and the screened hybrid HSE06 each relaxed all the atoms, and the meta-GGA LAK is a single point on r²SCAN's structures. Each functional's last run had a search for lower electronic states, and a free spin unless a note says otherwise. A hybrid gives the oxide the widest gap of these, and is the least suited to the metal. The learned potential PET-MAD relaxed 9 starts at this site. r²SCAN relaxed 1 of the resulting forms and the unrelaxed site, and then the lowest with its ions moved as for a higher and a lower charge. HSE06 began from r²SCAN's lowest, from any near rival of another charge, from the unrelaxed site, and with those moves if a level lay near the Fermi level. Before r²SCAN's lowest form was chosen, another learned potential relaxed 64 distortions of the best so far, which gave no new form to try. The lattice is the clean stack's. Every formation energy includes r²SCAN's step to a 4×4×1 mesh, which is +0.00 eV. The oxide's band edges are its bulk's in the same functional, lined up by the potential at its inner atoms. The cell is neutral, so any charge on the defect comes from the electrodes, whose Fermi level sets it. Every value is for this cell's 9.4 × 10¹³ defects per cm², with no correction to a lone defect. Inside the oxide that density favours smaller charges, lowers a positive defect's levels and raises a negative one's. No value has vibrations or temperature.", "known_errors": "Against 10 measured barriers for electrons, in stacks with stoichiometric interfaces, HSE06 was 1.34 eV off on average (42% of their size), mostly too low. That failed our check, as it did no better between like cases than predicting no change. Against 8 measured barriers for electrons, in stacks with oxidised interfaces, HSE06 was 0.80 eV off on average (25% of their size), mostly too low. That failed our check, as it did no better between like cases than predicting no change. A defect's shift of the barrier had the measured sign in 9 of 9 cases in HSE06, as a median over sites, though 7 of those medians were under 0.1 eV. No formation energy or size of a shift was checked. Where this model's barriers differ from a real gate's, a defect inside the oxide can take another charge there, and its energy differs by about its charge times that. In r²SCAN, doubling the cell's area (at one k-point) lowered the formation energies of charged defects inside the oxide by 0.07 to 0.21 eV in HfO₂ (four cases, averaging 3.5% of their mean size) and by 0.4 to 0.5 eV in SiO₂ (three, 23%). It moved two in amorphous Al₂O₃ by −0.1 and +0.7 eV, the second of which had rebuilt the small cell's glass, and two at an interface by up to 0.06 eV. A harder search, from other random starts, agreed within 0.02 eV in 22 of 23 sampled cases, and lowered one O vacancy in a glass by 1.4 eV (23%). Both used only PET-MAD. Further starts from another learned potential lowered 5 of 50 cases by over 0.1 eV, by a median of 0.4 eV (19%) and up to 4.8, and the method says whether this case had those. No search annealed, so a lower form can still be missed, above all in a glass.", "conventions": "A formation energy exchanges atoms with O₂ molecules. Edges and peaks count from the Fermi level, and the near atoms' places from the defect, with z rising through the oxide from interface 1 to 2. The barrier runs from the Fermi level to the oxide's conduction edge, and HSE06's is for its own relaxed stack. The bands' shift fades towards a far electrode because the two are shorted. A peak is one in the density of Kohn–Sham states on the oxide's atoms near the defect, between −5 and +2.8 eV, and isn't a charge transition level. An orbital of both spins that lay wholly on those atoms would count as two states. The defect's charge state counts from the clean site, and is inferred from the count of electrons, the spin and the electrode's gain of Bader electrons, where those agree. Other charge states are given if they were found within 0.7 eV in r²SCAN, or 0.35 in HSE06. The electrode's gain is a tenth to four fifths of the charge, since the oxide's polarisation offsets part of it, and its outer layer can take part. The energy of moving this site's O atom elsewhere is the vacancy's formation energy plus that of the O in its new place, in a separate cell with r²SCAN's structure, so the two don't interact. A negative scavenging energy means that the electrode's interior would take it. An O that is added at the interface often takes another's site and pushes that one along it or into the oxide, so its energy depends on this model's structure.", "the_site_in_the_clean_stack_in_r²SCAN": [{"atom": "O141", "bonds_angstrom": ["Hf 2.05", "Hf 2.05", "Hf 2.14"], "bader_charge": -1.34}], "formation_energy_eV": {"HSE06": 6.59, "LAK": 6.79, "r²SCAN": 6.87}, "inferred_charge_state": {"HSE06": "0", "LAK": "0", "r²SCAN": "0"}, "other_charge_states_found_eV_higher": {"HSE06": {"+1": 0.16}, "LAK": {"+1": 0.19}, "r²SCAN": {"+1": 0.15}}, "scavenging_energies_eV": {"between the electrode's inner atoms": {"HSE06": 6.11, "LAK": 6.18, "r²SCAN": 6.1}}, "moving_its_O_to_the_nearer_interface_eV": {"HSE06": 2.17, "LAK": 2.15, "r²SCAN": 2.18}, "electron_barrier_of_the_clean_interface_eV": {"HSE06": 1.46, "LAK": 1.26, "r²SCAN": 1.12}, "agreement_of_the_functionals": {"formation_energy": "the same sign in all, with a spread of 0.28 eV, or 4% of its mean size"}, "relaxed_structure": {"HSE06": {"bonds_angstrom": {"Hf157": {"O165": 2.04, "O152": 2.11, "O169": 2.15, "O146": 2.16, "O151": 2.19, "O172": 2.33}, "Hf133": {"O117": 2.06, "O129": 2.1, "O144": 2.14, "O123": 2.17, "O149": 2.23, "O126": 2.23}, "Hf137": {"O129": 2.03, "O153": 2.04, "O151": 2.12, "O125": 2.15, "O147": 2.27, "O121": 2.29}}, "distances_across_the_vacancy_angstrom": {"Hf133–Hf137": {"now": 3.28, "clean": 3.3}, "Hf157–Hf137": {"now": 3.36, "clean": 3.42}, "Hf157–Hf133": {"now": 3.84, "clean": 3.92}}, "largest_move_of_a_host_atom_angstrom": {"within 5 Å": 0.08, "beyond": 0.03}, "near_atoms_angstrom": {"Hf157": [0.82, -0.98, 1.5], "Hf133": [-0.05, 1.75, -1.04], "Hf137": [-1.78, -1.01, -0.62], "O151": [-0.57, -2.34, 0.5], "O129": [-1.78, 0.73, -1.67], "O152": [2.56, 0.04, 0.88], "O165": [0.81, 0.74, 2.58], "O117": [0.83, 0.72, -2.59], "O153": [-2.67, 0.01, 0.9], "O144": [1.23, 2.63, 0.43], "O121": [-0.39, -1.9, -2.2], "O149": [-1.41, 2.64, 0.5], "O146": [2.07, -2.4, 0.44], "Hf135": [0.8, -3.26, -1.05], "O169": [-0.43, -1.9, 3.0], "O124": [2.25, -1.9, -2.08], "Hf136": [3.51, -1.02, -0.61], "O126": [1.35, 3.13, -2.1], "O123": [-1.29, 3.14, -2.15], "O147": [-3.22, -2.41, 0.44], "O125": [-3.03, -1.9, -2.13], "O172": [2.22, -1.9, 3.13]}}, "r²SCAN": {"bonds_angstrom": {"Hf157": {"O165": 2.03, "O152": 2.11, "O169": 2.15, "O146": 2.17, "O151": 2.19, "O172": 2.31, "Hf133": 3.84}, "Hf133": {"O117": 2.06, "O129": 2.11, "O144": 2.13, "O123": 2.17, "O149": 2.22, "O126": 2.23, "Hf157": 3.84}, "Hf137": {"O129": 2.02, "O153": 2.03, "O151": 2.13, "O125": 2.15, "O147": 2.27, "O121": 2.29}}, "distances_across_the_vacancy_angstrom": {"Hf133–Hf137": {"now": 3.28, "clean": 3.3}, "Hf157–Hf137": {"now": 3.36, "clean": 3.42}, "Hf157–Hf133": {"now": 3.84, "clean": 3.92}}, "largest_move_of_a_host_atom_angstrom": {"within 5 Å": 0.08, "beyond": 0.04}}}, "other_minima_without_the_electronic_search": {"HSE06": [{"eV_higher": 0.16, "spin_in_the_oxide_muB": 1.0}], "r²SCAN": [{"eV_higher": 0.15, "spin_in_the_oxide_muB": 1.0}, {"eV_higher": 0.18, "spin_in_the_oxide_muB": 0.7}]}, "electrons": {"HSE06": {"oxide_edges_nearest_the_defect_in_the_clean_stack_eV": {"valence": -4.21, "conduction": 1.47}, "those_edges_as_the_layer_of_defects_shifts_them_eV": {"valence": -4.22, "conduction": 1.46}, "peaks_that_it_adds_in_that_gap": [{"eV": -0.87, "state": "filled", "states_on_the_near_atoms": 1.8, "mostly_on": ["Hf157", "Hf133", "Hf137"]}], "bader_electrons_gained_by_the_electrode": 0.0, "bader_charges": {"Hf157": 2.35, "Hf133": 2.41, "Hf137": 2.3}, "their_changes_from_the_clean_stack": {"Hf157": -0.42, "Hf133": -0.36, "Hf137": -0.47}, "spin_on_the_near_atoms_muB": 0.0, "shift_of_the_oxide's_bands_eV_by_distance_from_that_interface": {"4 Å": -0.01, "7 Å": -0.01, "11 Å": -0.01, "14 Å": 0.0, "17 Å": 0.0}}, "LAK": {"oxide_edges_nearest_the_defect_in_the_clean_stack_eV": {"valence": -3.53, "conduction": 1.27}, "those_edges_as_the_layer_of_defects_shifts_them_eV": {"valence": -3.53, "conduction": 1.27}, "peaks_that_it_adds_in_that_gap": [{"eV": -0.64, "state": "filled", "states_on_the_near_atoms": 1.8, "mostly_on": ["Hf157", "Hf133", "Hf137"]}], "bader_electrons_gained_by_the_electrode": 0.01, "bader_charges": {"Hf157": 2.35, "Hf133": 2.41, "Hf137": 2.3}, "their_changes_from_the_clean_stack": {"Hf157": -0.43, "Hf133": -0.37, "Hf137": -0.48}, "spin_on_the_near_atoms_muB": 0.0, "shift_of_the_oxide's_bands_eV_by_distance_from_that_interface": {"4 Å": 0.0, "7 Å": 0.0, "11 Å": 0.01, "14 Å": 0.01, "17 Å": 0.0}}, "r²SCAN": {"oxide_edges_nearest_the_defect_in_the_clean_stack_eV": {"valence": -3.46, "conduction": 1.13}, "those_edges_as_the_layer_of_defects_shifts_them_eV": {"valence": -3.46, "conduction": 1.13}, "peaks_that_it_adds_in_that_gap": [{"eV": -0.54, "state": "filled", "states_on_the_near_atoms": 1.8, "mostly_on": ["Hf157", "Hf133", "Hf137"]}], "bader_electrons_gained_by_the_electrode": 0.01, "bader_charges": {"Hf157": 2.31, "Hf133": 2.36, "Hf137": 2.28}, "their_changes_from_the_clean_stack": {"Hf157": -0.42, "Hf133": -0.37, "Hf137": -0.45}, "spin_on_the_near_atoms_muB": 0.0, "shift_of_the_oxide's_bands_eV_by_distance_from_that_interface": {"4 Å": 0.0, "7 Å": 0.0, "11 Å": 0.0, "14 Å": 0.01, "17 Å": 0.0}}}, "run_times": ["search of the defect's forms with the learned potential PET-MAD, 3 runs (242 to 244 atoms): 106 to 346 s each on 16 vCPUs (AMD EPYC, Intel Xeon).", "relaxation with r²SCAN, 16 runs (243 to 244 atoms): 127 to 1,150 s each on 16 vCPUs (AMD EPYC, Intel Xeon).", "single point with r²SCAN, 9 runs (242 to 244 atoms): 264 to 2,296 s each on 32 vCPUs (AMD EPYC).", "relaxation with r²SCAN, 4 runs (242 atoms): 340 to 1,477 s each on 32 vCPUs (AMD EPYC).", "relaxations with a learned potential, and not DFT, 3 runs (242 to 244 atoms): 8 to 18 s each on one shared H100.", "single point with HSE06, 3 runs (243 to 244 atoms): 216 to 272 s each on one H200.", "relaxation with HSE06, 3 runs (242 to 243 atoms): 44 to 153 s each on one H100.", "relaxation with HSE06, 2 runs (242 atoms): 43 to 116 s each on one H200.", "single point with HSE06, 3 runs (242 to 244 atoms): 212 to 267 s each on one H100.", "single point with LAK, 5 runs (242 to 244 atoms): 887 to 3,007 s each on 32 vCPUs (AMD EPYC).", "survey of an interstitial's places with the learned potential PET-MAD, 2 runs (244 atoms): 65 to 166 s each on 16 vCPUs (AMD EPYC, Intel Xeon).", "single point with PBEsol, 3 runs (243 to 244 atoms): 430 to 712 s each on 32 vCPUs (AMD EPYC)."]}